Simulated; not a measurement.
{"step": "CCCC* → CCC* + C*", "face": "Rh(111)", "about": "Part of a survey of atoms and small clusters of C, B, Si and P, some with N or O, which a precursor or co-reactant might leave in the thermal atomic layer deposition of Rh on itself. The slab was cut from the crystal at rev-vdW-DF2's lattice (a = 3.811 Å), and is 6.6 Å thick, with its lowest 50% of atoms held. In rev-vdW-DF2's tests of this slab with Cl, CO and an adatom, a finer k-mesh than the energies' moved an energy of adsorption by up to 0.01 eV (0.6%), a wider cell (where the site was the same) by 0.04 eV (2.1%), and more held layers by 0.06 eV (3.0%), where the percentages are of those energies' mean size. The clean slab has no moment in rev-vdW-DF2, but r²SCAN+rVV10 has a magnetic state that is 3 meV an atom lower, which isn't used.", "method": "Plane-wave PAW DFT in our DFT code. rev-vdW-DF2 made the structures and vibrations, from starts that learned potentials proposed, and r²SCAN+rVV10, optB88-vdW and RPBE are single points on those structures. optB88-vdW is close kin to rev-vdW-DF2, so their agreement shows little, and RPBE has no dispersion, so it binds large fragments too weakly. A star marks what is adsorbed. Each fragment is alone in its cell on a clean face, where a film that grows is crowded and rough. Energies are electronic, with no zero-point energy unless they say so. The slab is Rh64, with its lowest 32 atoms held, in a cell of 1.01 nm² by 22.5 Å, with a dipole correction. Its k-mesh is 2×2 shifted for structures and 3×3 shifted for energies, which are extrapolated from a Gaussian smearing of 0.2 eV. Each energy had a search for lower electronic states. rev-vdW-DF2's also tested for a magnet, and the other methods have spin only where it found one. Wavenumbers are with the slab held still, so by the reduced mass the stretch of a bond to one of its atoms is too low, by up to about half where that atom is much the lighter. Reactants and products are each at their lowest found, and apart, from runs that aren't among those timed here. Atoms count as bonded within 1.22 times the sum of their covalent radii plus 0.1 Å, and hollows of different stacking aren't told apart.", "search": "The learned potential PET-MAD began 18 scans and 40 guesses with the bonds half made, and refined the lowest, which it also tried at 24 other places. Another learned potential climbed from 32 copies of the lowest tops. DFT tried 4 of the lowest paths, and a lower one may exist. Moves between sites and conformers are taken to be faster than the step. One calculator jumped between all these structures, which is the likely cause of any warning on its trajectory's energy.", "known_errors": ["Against 15 barriers of small molecules on Ru, Rh, Ir and NiAl, derived from measurements (three are those of functionals that match molecular beams, one of them RPBE), the mean absolute error was 0.41 eV (46% of the mean size) in rev-vdW-DF2, 0.50 (55%) in r²SCAN+rVV10, 0.35 (39%) in optB88-vdW and 0.16 (18%) in RPBE. On average rev-vdW-DF2 put the 7 from the gas 0.56 eV (77%) too low, the 5 splittings on the surface 0.29 eV (31%) too low and the 3 recombinations 0.28 eV (22%) too high. In rev-vdW-DF2, 29 differences between them of over 0.2 eV (0.87 on average) were 58% off, and 86% had the right sign. So rev-vdW-DF2 missed our pass mark (0.2 eV and 25%, with differences under 50% off and 85% right in sign). RPBE met it. Trends between faces are barely tested. No measured case had a halogen, a precursor or a large ligand, or was on Mo or a silicide.", "No measured case had B, Si, P, a bare cluster or a C–C scission, and the error in an energy of formation grows with each atom.", "A random 162 steps were searched again on PET-MAD alone, about three times as hard and from another seed. In rev-vdW-DF2 its top was over 0.1 eV lower (about 14% of a typical barrier) in 24, and that much higher in 11. Only 10 of the lower ones were converged saddles that lead to the products, and those were at most 0.5 eV lower.", "As a test of the program alone, VASP made r²SCAN+rVV10 single points on the same structures for 1099 steps of smaller fragments without spin. Its barriers differed from our DFT code's by a mean 0.004 eV (0.6% of their mean size), and by at most 0.03."], "outcome": "The top is a saddle that was converged on DFT's forces, with a negative curvature along its mode. DFT relaxations from its two sides gave the structures before and after it. Those could stop at 0.05 eV/Å, so either may be a shelf and no true minimum.", "top_above_the_reactants_eV": {"rev-vdW-DF2": 1.21, "r²SCAN+rVV10": 1.19, "optB88-vdW": 1.26, "RPBE": 1.24, "range": "0.07 eV, 6% of their mean size (0.07 eV without RPBE)"}, "reaction_energy_eV": {"rev-vdW-DF2": -0.33, "r²SCAN+rVV10": -0.48, "optB88-vdW": -0.27, "RPBE": -0.28, "range": "0.21 eV, 62% of their mean size (0.21 eV without RPBE)", "signs": "agree"}, "rates": {"about": "By transition-state theory, at kT/h over the highest in free energy of the top and the two sides, with no tunnelling, diffusion or count of equivalent paths. Where two fragments meet, a constant is per site, and is to be multiplied by both coverages. The adsorbate's atoms vibrate harmonically on a rigid slab, with imaginary modes and those under 50 cm⁻¹ raised to that, which understates the entropy of what is loosely bound.", "°C": [200, 300, 400], "forward": {"rev-vdW-DF2_zero_point_change_to_the_top_eV": -0.04, "rev-vdW-DF2_prefactor_over_the_top_at_300_°C_per_s": "3.7e+12", "log10_rate_constant_per_s": {"rev-vdW-DF2": [0.1, 2.3, 3.8], "r²SCAN+rVV10": [0.3, 2.4, 4.0], "optB88-vdW": [-0.4, 1.9, 3.5], "RPBE": [-0.3, 2.0, 3.6], "range": [0.7, 0.5, 0.5], "range_without_RPBE": [0.7, 0.5, 0.5]}}, "backward": {"rev-vdW-DF2_zero_point_change_to_the_top_eV": -0.03, "rev-vdW-DF2_prefactor_over_the_top_at_300_°C_per_s": "1.1e+13", "log10_rate_constant_per_s": {"rev-vdW-DF2": [-3.1, -0.2, 1.8], "r²SCAN+rVV10": [-4.5, -1.4, 0.8], "optB88-vdW": [-2.9, -0.1, 1.9], "RPBE": [-2.9, 0.0, 1.9], "range": [1.6, 1.4, 1.1], "range_without_RPBE": [1.6, 1.3, 1.1]}}}, "in_rev-vdW-DF2": {"apart": {"CCCC*": "C to 3 Rh (×2); C to 1 Rh (×2)", "C*": "C to 3 Rh", "CCC*": "C to 3 Rh (×2); C to 1 Rh"}, "along_the_path": {"before": {"eV_against_the_top_on_the_structures_mesh": -0.65, "parting_C1–C2_Å": 1.45, "bonded": "C to 3 Rh (×2); C to 2 Rh (×2)"}, "top": {"eV_against_the_top_on_the_structures_mesh": 0.0, "parting_C1–C2_Å": 2.04, "bonded": "C to 3 Rh (×2); C to 2 Rh (×2)"}, "after": {"eV_against_the_top_on_the_structures_mesh": -1.15, "parting_C1–C2_Å": 4.19, "bonded": "C to 3 Rh (×3); C to 1 Rh"}}, "at_the_top": {"bonds_to_the_slab_Å": {"C1–Rh(s)": [1.89, 1.94, 1.98], "C2–Rh(s)": [1.98, 2.21], "C3–Rh(s)": [2.16, 2.2], "C4–Rh(s)": [1.91, 2.11, 2.28]}, "own_bonds_Å": {"C2–C3": 1.38, "C3–C4": 1.34}, "bader_charge_e": -0.98, "bader_charges_e": {"C1": -0.35, "C2": -0.11, "C3": -0.29, "C4": -0.23}, "work_function_eV": {"clean": 5.43, "with_it": 5.54}, "d_band_centre_of_the_bonded_atoms_when_clean_eV": -1.77, "largest_move_of_a_slab_atom_Å": 0.17, "wavenumbers_cm-1": "381i 214 280 293 373 408 459 468 493 561 1040 1503", "structure_Å": "C1 0.00 0.00 1.13; C2 -1.92 0.46 1.63; C3 -2.64 -0.71 1.76; C4 -2.85 -2.00 1.42; Rh(s) -1.35 -0.96 0.04; Rh(s) 1.38 -0.91 0.12; Rh(s) 0.03 1.55 0.05; Rh(s) -2.68 1.52 0.14; Rh(s) -4.09 -0.88 0.12; Rh(s) -2.70 -3.37 0.11"}}, "run_times": ["a search for a fragment's poses with the learned potential PET-MAD (68 atoms): 402 s on 16 vCPUs (Intel Xeon).", "a search for a step's saddles with the learned potential PET-MAD (68 atoms): 291 s on 16 vCPUs (Intel Xeon).", "rev-vdW-DF2 search for a saddle and its ends in our DFT code, with the learned potential PET-MAD choosing the steps, 2 runs (68 atoms): 354 to 701 s each on 16 vCPUs (AMD EPYC).", "rev-vdW-DF2 relaxation of a slab in our DFT code (64 atoms): 27 s on 16 vCPUs (AMD EPYC).", "rev-vdW-DF2 single point on a slab in our DFT code, with a search for lower electronic states, 3 runs (64 to 68 atoms): 21 to 346 s each on 16 vCPUs (AMD EPYC).", "r²SCAN+rVV10 single point on a slab in our DFT code, with a search for lower electronic states, 2 runs (64 to 68 atoms): 103 to 386 s each on 16 vCPUs (AMD EPYC, Intel Xeon).", "optB88-vdW single point on a slab in our DFT code, with a search for lower electronic states, 2 runs (64 to 68 atoms): 43 to 202 s each on 16 vCPUs (AMD EPYC, Intel Xeon).", "RPBE single point on a slab in our DFT code, with a search for lower electronic states, 2 runs (64 to 68 atoms): 26 to 36 s each on 16 vCPUs (AMD EPYC).", "searches for saddles and their ends with a learned potential, and not DFT (68 atoms): 13 s on one shared H100.", "rev-vdW-DF2 force constants of an adsorbate by finite differences in our DFT code (68 atoms): 305 s on 16 vCPUs (AMD EPYC)."]}